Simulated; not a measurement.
{"formula": "La2Cu4Ga3Sn", "space_group": "P-4m2", "property": "Mössbauer parameters", "of": {"nucleus": "119Sn"}, "method": {"name": "r²SCAN", "program": "dft", "known_error": "In our tests its isomer shifts missed 27 measured ones by 0.12 mm/s on average, and its splittings were typically a quarter off, and too large for tin(II)."}, "notes": ["The parameters are for atoms at rest. Velocities are for the γ ray of 23.87 keV. The splitting has the sign of eQVzz, for the excited level's tabulated quadrupole moment Q of −132 mb (Stone, IAEA, INDC(NDS)-0833, 2021).", "The isomer shift is against CaSnO₃ or SnO₂, from the density at the nucleus by a straight line that is fitted to the measured shifts of 27 sites. How well it ranks similar crystals hasn't been tested.", "Spin–orbit coupling is left out, which can move the gradients at and beside Sn. In our tests it moved some heavy elements' by next to nothing, and Bi's in Bi₂Se₃ by over half."], "structure": {"cell": {"a": 4.306, "c": 10.277}, "sites": [["La", "2g", 0, 0.5, 0.2364], ["Cu", "1a", 0, 0, 0], ["Cu", "1b", 0.5, 0.5, 0], ["Cu", "2g", 0, 0.5, 0.6424], ["Ga", "1c", 0.5, 0.5, 0.5], ["Ga", "2g", 0, 0.5, 0.8808], ["Sn", "1d", 0, 0, 0.5]], "relaxed_in": "r²SCAN", "starting_structure": "a calculated one from the Alexandria database"}, "values": {"sites": {"Sn": {"isomer_shift_mm_per_s": 1.78, "quadrupole_splitting_mm_per_s": 1.31, "Vzz_1e21_V_per_m2": -15.8, "asymmetry": 0, "Vzz_axis": "along c"}}}, "ground_state": {"method": "r²SCAN", "program": "dft", "energy_above_hull_meV_per_atom": 33, "magnetic_order": "none"}, "notes_on_the_results": {"notes": ["By Löwdin's projections, Sn's valence shell holds 1.35 s and 2.95 p electrons, of which the p orbital along the axis of Vzz holds 1.13 electrons, and the two across it 0.91 each on average. These counts move charge from anions to cations, so they compare only between sites with like neighbours, and to about 0.03 electron. In our tests such counts followed large changes of a gradient, but not always those of about 10%. In a few test crystals an s electron was worth about +3.6 mm/s of shift, and a p electron −0.4."]}, "run_times": {"this_property": ["r²SCAN single point with electric field gradients (10 atoms, 2,048 k-points): 33 s on 16 vCPUs (AMD EPYC).", "r²SCAN single point with electric field gradients (10 atoms, 968 k-points): 65 s on 4 vCPUs (AMD EPYC).", "r²SCAN single point (10 atoms, 486 k-points): 58 s on 4 vCPUs (AMD EPYC).", "Together these used 17 vCPU-minutes."]}}